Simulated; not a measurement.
{"formula": "V3Mn2Al3", "space_group": "Immm", "property": "optical response and colour of a metal", "method": {"name": "r²SCAN", "program": "dft", "known_error": "In our tests on 21 metals, its reflectance near 633 nm missed the measured one by 4 percentage points in the median, but by 19 to 28 in copper, TiN and AuAl₂, and in an earlier test by 38 in VN."}, "notes": ["The spectrum is that of independent particles, without local fields or spin–orbit coupling. The free electrons' damping isn't calculated, but taken as 0.1 eV. The transitions between bands are smeared by 0.1 eV, and their lifetimes, which would smooth peaks and dips, are left out.", "A reflectance is a flat surface's at normal incidence, and the colour is that of its mirror reflection in daylight. They and ε are means over polarisations. The film is free-standing and has that mean ε, and the sunlight is AM1.5G. The sphere is far smaller than the wavelength, and a value for a range is a mean over photon energy. The dip is the lowest clear local minimum from 390 to 750 nm, and its place is only rough.", "These are the figures of the magnetic order that is given, and can change much with that order. The plasma energy and colour can be far off if the moments are false.", "The lowest plasmon is taken as the first energy at which ε₁ rises through zero with an ε₂ under 2, or under 5 if that zero is sharp. The strongest peak of energy loss can lie far higher. Over 8 eV ε₁ often grazes zero, so the plasmon can be many eV wide, and another zero could have counted. Its energy hasn't been tested against measurement.", "The remaining notes are on the crystal's structure and ground state.", "r²SCAN can give a metal moments that are too large, or that the real one lacks, and can choose the wrong order.", "r²SCAN's large moments on V made several metals' volumes over 5% too large in our tests."], "values": {"unscreened_plasma_energy_of_free_electrons_eV": 3.46, "least_unscreened_plasma_energy_over_polarisations_eV": 2.04, "polarisation_of_plasmon_and_onset": "along b", "lowest_plasmon_eV": 17.81, "interband_onset_eV": null, "reflectance_percent": {"450 nm": 50, "550 nm": 50, "633 nm": 51, "650 nm": 51}, "permittivity_at_633_nm": {"ε1": 6.6, "ε2": 22}, "dip_in_reflectance": {"wavelength_nm": 420, "reflectance_percent": 49}, "interband_ε2": {"0.5 eV": 40, "0.75 eV": 31, "1 eV": 27, "1.25 eV": 24, "1.5 eV": 21, "2 eV": 21, "3 eV": 18, "5 eV": 9.3}, "colour_CIELAB": {"L*": 76, "a*": -1, "b*": 0, "C*": 1}, "sunlight_absorbed_by_an_opaque_piece_percent": 46, "daylight_through_a_10_nm_film_percent": 21, "width_of_hyperbolic_range_eV": 0.0, "absorption_of_a_small_sphere_in_water_um2_per_um3": {"400 to 700 nm": 12, "700 to 1350 nm": 5.4}, "mean_interband_ε2_from_800_to_2500_nm": 27}, "structure": {"cell": {"a": 4.164, "b": 4.242, "c": 12.692}, "sites": [["V", "2a", 0, 0, 0], ["V", "4j", 0.5, 0, 0.1321], ["Mn", "4i", 0, 0, 0.2477], ["Al", "2c", 0.5, 0.5, 0], ["Al", "4j", 0.5, 0, 0.3673]], "relaxed_in": "r²SCAN", "starting_structure": "a calculated one from the Alexandria database"}, "ground_state": {"method": "r²SCAN", "program": "dft", "energy_above_hull_meV_per_atom": 34, "magnetic_order": "ferrimagnetic"}, "notes_on_the_results": {"notes": ["The free electrons' plasma energy is 3.46 eV (3.9 along a, 4.1 along b and 2.0 along c). The plasmon is given for light polarised along b, where the crystal conducts best. That polarisation's ε₁ first rises through zero at 1.00 eV, but with an ε₂ of 22 that is too damped to count as a plasmon. The lowest zero that is sharp, or has little loss, is the plasmon at 17.81 eV.", "For light polarised along b, the ε₂ of the transitions between bands is already over 1 at 0.3 eV, the lowest energy that is looked at, so no onset is given. A clear window, in which it stays under 1 just above the plasmon, is looked for only where the plasmon lies under 5 eV.", "At 633 nm, depending on the polarisation, it reflects 46% along a, 52% along b and 54% along c, a contrast of 8 points.", "The absorption of a small sphere of it in water has no strong, clear peak between 0.5 and 5 eV, but rises to 54 μm² per μm³ by 5 eV. The sphere's plasmon needs ε₁ near −3.5 and a small ε₂.", "From 0.3 eV, the lowest energy that is looked at, to 1.34 eV, ε₁ is negative for one polarisation and positive for another, and that is the widest of several such stretches. But to count as hyperbolic it has to be larger in size than ε₂ in both, and no such range is 0.05 eV wide. Within that stretch it comes nearest at 0.64 eV, where ε is −16 + 41i along a, −27 + 31i along b and 22 + 38i along c."]}, "run_times": {"this_property": ["r²SCAN single point with independent-particle optics (8 atoms, 768 k-points, 384-point k-mesh for the optics, 104 bands, k·p interpolation between the k-points, spin-polarised): 61 s on 16 vCPUs (Intel Xeon)."]}}